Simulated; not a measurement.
{"formula": "LaCo2Al5", "space_group": "Immm", "property": "optical response and colour of a metal", "method": {"name": "r²SCAN", "program": "dft", "known_error": "In our tests on 21 metals, its reflectance near 633 nm missed the measured one by 4 percentage points in the median, but by 19 to 28 in copper, TiN and AuAl₂, and in an earlier test by 38 in VN."}, "notes": ["The spectrum is that of independent particles, without local fields or spin–orbit coupling. The free electrons' damping isn't calculated, but taken as 0.1 eV. The transitions between bands are smeared by 0.1 eV, and their lifetimes, which would smooth peaks and dips, are left out.", "A reflectance is a flat surface's at normal incidence, and the colour is that of its mirror reflection in daylight. They and ε are means over polarisations. The film is free-standing and has that mean ε, and the sunlight is AM1.5G. The sphere is far smaller than the wavelength, and a value for a range is a mean over photon energy. The dip is the lowest clear local minimum from 390 to 750 nm, and its place is only rough.", "r²SCAN misplaces the f levels of La, so the transitions from or to them are unreliable.", "The lowest plasmon is taken as the first energy at which ε₁ rises through zero with an ε₂ under 2, or under 5 if that zero is sharp. The strongest peak of energy loss can lie far higher. Over 8 eV ε₁ often grazes zero, so the plasmon can be many eV wide, and another zero could have counted. Its energy hasn't been tested against measurement.", "The remaining notes are on the crystal's structure and ground state.", "r²SCAN puts the magnetic metals Cr, Fe and Co too low in energy beside many of their compounds, so one that has been made can seem unstable, most of all where that element is among its competing phases."], "values": {"unscreened_plasma_energy_of_free_electrons_eV": 4.13, "least_unscreened_plasma_energy_over_polarisations_eV": 3.19, "polarisation_of_plasmon_and_onset": "along a", "lowest_plasmon_eV": 14.94, "interband_onset_eV": null, "reflectance_percent": {"450 nm": 47, "550 nm": 46, "633 nm": 47, "650 nm": 47}, "permittivity_at_633_nm": {"ε1": 2.4, "ε2": 16}, "dip_in_reflectance": {"wavelength_nm": 560, "reflectance_percent": 46}, "interband_ε2": {"0.5 eV": 56, "0.75 eV": 40, "1 eV": 28, "1.25 eV": 21, "1.5 eV": 18, "2 eV": 15, "3 eV": 16, "5 eV": 10}, "colour_CIELAB": {"L*": 74, "a*": -1, "b*": -1, "C*": 2}, "sunlight_absorbed_by_an_opaque_piece_percent": 44, "daylight_through_a_10_nm_film_percent": 27, "width_of_hyperbolic_range_eV": 0.0, "absorption_of_a_small_sphere_in_water_um2_per_um3": {"400 to 700 nm": 15, "700 to 1350 nm": 7.0}, "mean_interband_ε2_from_800_to_2500_nm": 31}, "structure": {"cell": {"a": 3.988, "b": 7.027, "c": 9.651}, "sites": [["La", "2a", 0, 0, 0], ["Co", "4j", 0.5, 0, 0.2654], ["Al", "2d", 0.5, 0, 0.5], ["Al", "8l", 0, 0.1882, 0.3351]], "relaxed_in": "r²SCAN", "starting_structure": "a calculated one from the Alexandria database"}, "ground_state": {"method": "r²SCAN", "program": "dft", "energy_above_hull_meV_per_atom": 40, "magnetic_order": "none"}, "notes_on_the_results": {"notes": ["The free electrons' plasma energy is 4.13 eV (4.9 along a, 3.2 along b and 4.2 along c). The plasmon is given for light polarised along a, where the crystal conducts best. That polarisation's ε₁ first rises through zero at 1.76 eV, but with an ε₂ of 14 that is too damped to count as a plasmon. The lowest zero that is sharp, or has little loss, is the plasmon at 14.94 eV.", "For light polarised along a, the ε₂ of the transitions between bands is already over 1 at 0.3 eV, the lowest energy that is looked at, so no onset is given. A clear window, in which it stays under 1 just above the plasmon, is looked for only where the plasmon lies under 5 eV.", "At 633 nm, depending on the polarisation, it reflects 46% along a, 45% along b and 50% along c, a contrast of 5 points.", "The absorption of a small sphere of it in water has no strong, clear peak between 0.5 and 5 eV, but rises to 51 μm² per μm³ by 5 eV. The sphere's plasmon needs ε₁ near −3.5 and a small ε₂.", "From 1.26 eV to 1.76 eV, ε₁ is negative for one polarisation and positive for another, and that is the widest of several such stretches. But to count as hyperbolic it has to be larger in size than ε₂ in both, and no such range is 0.05 eV wide. Within that stretch it comes nearest at 1.43 eV, where ε is −5.7 + 18i along a, −6.5 + 18i along b and 3.6 + 20i along c."]}, "run_times": {"this_property": ["r²SCAN single point with independent-particle optics (8 atoms, 540 k-points, 270-point k-mesh for the optics, 95 bands, k·p interpolation between the k-points): 67 s on 4 vCPUs (AMD EPYC)."]}}